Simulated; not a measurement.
{"formula": "C32H32Br2N4Pd", "space_group": "P-1", "property": "orbital make-up of the electronic states", "method": {"name": "r²SCAN+rVV10, with Löwdin's projections of the states", "program": "our DFT code", "known_error": "In our tests on 61 crystals, our DFT code and VASP agreed within 0.05 eV on a centre and 1 point on a share nine times in ten, but another choice of orbitals often changes a share by 10 to 60% of itself, and typically moves a centre by 0.1 eV, or by 0.3 for an early metal's d and 0.7 for a metal's p."}, "notes": ["Our DFT code projects the states on free atoms' orbitals, made orthogonal by Löwdin's method, and our own script averages over energy, so counts and shares are approximate.", "A shell's centre is the mean energy of the middle 80% of its filled states, over all its element's atoms, and its marks are the means around their 10% and 90% points. Its count includes its share of the bonds, so a formally empty shell has one too.", "What a shell has below the lowest energy that is counted, as in the 2s bands of N, O and F, is left out, so its count can be short.", "Energies are from the valence-band top, and states are counted down to −12 eV. A shell may have gaps between its marks, so its centre is a mean and needn't be a level. Weight in a distant band can pull a mark far out, and the centre too.", "The shares of the highest filled and the lowest empty state are means over any states that are degenerate with them. Those within 0.3 eV can differ, since a flatter band nearby can outweigh that state.", "The rest of the states lies in shells that aren't named, such as most elements' outer s, or in no orbital, as between the atoms. Most metals' empty p shells aren't projected on, so their neighbours' counts and shares take in part of that weight.", "These states are calculated without spin–orbit coupling, which would split Br 4p.", "The remaining notes are on the crystal's structure and ground state.", "In a crystal of molecules, the gap in r²SCAN+rVV10 was typically 35 to 45% narrower than by G₀W₀ in our tests."], "caution": "The crystal's structure or ground state is in some doubt; see the notes after the results.", "structure": {"cell": {"a": 7.515, "b": 8.935, "c": 11.198, "alpha": 94.86, "beta": 98.6, "gamma": 96.75}, "sites": [["N", "2i", 0.0893, 0.141, 0.7512], ["N", "2i", 0.0937, 0.2057, 0.9576], ["H", "2i", 0.0227, 0.0388, 0.7627], ["H", "2i", 0.0363, 0.3658, 0.0902], ["H", "2i", 0.126, 0.6299, 0.5824], ["H", "2i", 0.0915, 0.2647, 0.2988], ["H", "2i", 0.1129, 0.5739, 0.2892], ["H", "2i", 0.2282, 0.7588, 0.2987], ["H", "2i", 0.2542, 0.3066, 0.1208], ["H", "2i", 0.2824, 0.4368, 0.6814], ["H", "2i", 0.2843, 0.6391, 0.4142], ["H", "2i", 0.3153, 0.6524, 0.1117], ["H", "2i", 0.3029, 0.1, 0.3904], ["H", "2i", 0.29, -0.049, 0.6857], ["H", "2i", 0.3864, 0.944, 0.551], ["H", "2i", 0.4239, 0.7014, 0.7511], ["H", "2i", 0.4364, 0.8075, 0.9621], ["H", "2i", 0.4675, 0.0898, 0.6702], ["Pd", "1a", 0, 0, 0], ["C", "2i", 0.0306, 0.6999, 0.5411], ["C", "2i", 0.0359, 0.7325, 0.422], ["C", "2i", 0.0896, 0.1773, 0.6297], ["C", "2i", 0.0915, 0.241, 0.3923], ["C", "2i", 0.1281, 0.2408, 0.8509], ["C", "2i", 0.1523, 0.3355, 0.0488], ["C", "2i", 0.1732, 0.6733, 0.3525], ["C", "2i", 0.2166, 0.3971, 0.8589], ["C", "2i", 0.2127, 0.1158, 0.5638], ["C", "2i", 0.2291, 0.4567, 0.98], ["C", "2i", 0.2112, 0.1487, 0.4441], ["C", "2i", 0.2875, 0.4832, 0.7746], ["C", "2i", 0.3069, 0.6043, 0.0185], ["C", "2i", 0.3454, 0.0195, 0.6205], ["C", "2i", 0.3665, 0.6312, 0.814], ["C", "2i", 0.3748, 0.6916, 0.9341], ["Br", "2i", 0.2867, 0.0008, 0.1369]], "relaxed_in": "r²SCAN+rVV10", "starting_structure": "a measured one from the Crystallography Open Database"}, "values": {"filled_shells": {"N 2p": {"electrons_per_atom": 3.6, "centre_eV": -5.17, "lower_mark_eV": -10.0, "upper_mark_eV": -0.6}, "H 1s": {"electrons_per_atom": 0.6, "centre_eV": -5.6, "lower_mark_eV": -9.5, "upper_mark_eV": -3.1}, "Pd 4d": {"electrons_per_atom": 8.8, "centre_eV": -1.76, "lower_mark_eV": -4.5, "upper_mark_eV": -0.2}, "C 2p": {"electrons_per_atom": 2.8, "centre_eV": -4.99, "lower_mark_eV": -9.2, "upper_mark_eV": -1.3}, "Br 4p": {"electrons_per_atom": 5.5, "centre_eV": -1.54, "lower_mark_eV": -3.5, "upper_mark_eV": -0.3}}, "shares_within_0.3_eV_of_the_valence_band_top_percent": {"Pd 4d": 36, "Br 4p": 34, "N 2p": 19, "C 2p": 9, "H 1s": 1, "the rest": 1}, "shares_within_0.3_eV_of_the_conduction_band_bottom_percent": {"Pd 4d": 41, "Br 4p": 30, "N 2p": 12, "C 2p": 3, "H 1s": 1, "the rest": 14}, "shares_of_the_highest_filled_state_percent": {"N 2p": 38, "Pd 4d": 29, "C 2p": 18, "Br 4p": 11, "H 1s": 2, "the rest": 2}, "shares_of_the_lowest_empty_state_percent": {"Pd 4d": 41, "Br 4p": 30, "N 2p": 12, "C 2p": 3, "H 1s": 1, "the rest": 14}}, "ground_state": {"method": "r²SCAN+rVV10", "program": "our DFT code", "energy_above_hull_meV_per_atom": 159, "magnetic_order": "none"}, "notes_on_the_results": {"notes": ["The remaining notes are on the crystal's structure and ground state.", "The crystal's relaxation moved far from the starting structure."]}, "run_times": {"this_property": ["Our DFT code, r²SCAN+rVV10 single point with density of states (71 atoms, 36 k-points, 280-point k-mesh for the density of states): 6.1 min on 16 vCPUs (Intel Xeon)."]}}